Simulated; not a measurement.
{"formula": "In0.25Al0.75N", "space_group": "P6_3mc", "property": "random alloy", "of": {"alloy": "In1-xAlxN", "x": 0.75}, "method": {"name": "r²SCAN on a special quasirandom cell of 120 atoms, at 0 K and without the entropy of mixing; the gap is HSE06's without spin–orbit coupling, self-consistent on one k-point, plus what a dense mesh adds in the end members, and with degenerate band edges averaged", "program": "The DFT code, and icet 4.0 for the arrangement", "known_error": "In our tests on 14 alloys of tetrahedral semiconductors, the gap (with spin–orbit coupling, where that was calculated) was on average 0.2 eV narrower than the measured one (mostly at low temperature); and two nitrides' bowing was on average 0.4 eV too small."}, "notes": ["The distances are means over each shared site's 4 nearest atoms.", "The formation energy is relative to fcc Al, tetragonal In and N₂ molecules.", "Our list of phases has no other structure of this formula, so none was compared."], "values": {"band_gap_eV": 3.6, "band_gap_with_spin_orbit_eV": 3.6, "gap_type": "direct", "valence_top_at": "Γ", "conduction_bottom_at": "Γ", "bowing_at_this_x_eV": 4.08, "end_members_gaps_in_this_structure_eV": {"InN": 0.67, "AlN": 5.6}, "mixing_energy_meV_per_atom": 53.1, "interaction_parameter_eV_per_shared_site": 0.566, "formation_energy_eV_per_atom": -1.195, "density_g_per_cm3": 4.53, "volume_Å3_per_atom": 11.55, "volume_above_vegards_law_percent": -0.2, "mean_nearest_neighbour_distances_Å": {"In–N": 2.12, "Al–N": 1.91}}, "structure": {"cell": {"a": 3.211, "c": 5.173}, "sites": [[{"In": 0.25, "Al": 0.75}, "2b", "1/3", "2/3", 0], ["N", "2b", "1/3", "2/3", 0.38]], "relaxed_in": "r²SCAN", "starting_structure": "one between the relaxed InN and AlN, both begun in the structure of InN, which is a measured one from the Crystallography Open Database"}, "ground_state": {"method": "r²SCAN", "program": "dft", "energy_above_hull_meV_per_atom": 53}, "notes_on_the_results": {"notes": ["The structure is the supercell's average, in InN's symmetry, and the atoms lie up to 0.33 Å from its sites. A learned potential took the relaxation's first steps, and DFT finished it."]}, "run_times": {"this_property": ["r²SCAN single point, 7 runs (4 atoms): from 1 s (1,152 k-points) to 6 s (196 k-points, spin-polarised) on 4 vCPUs, summing to 22 s.", "r²SCAN relaxation, 2 runs (4 atoms, 4 steps): 2 s (320 k-points) and 13 s (847 k-points) on 4 vCPUs.", "r²SCAN relaxation, 2 runs: 10 s (4 atoms, 4,332 k-points, 2 steps) and 8.3 min (120 atoms, 2×2×2 k-mesh, 4 steps) on 16 vCPUs (Intel Xeon).", "r²SCAN single point with band energies, 6 runs (4 atoms): from 1 s (320 k-points, bands at 3 k-points) to 9 s (847 k-points, bands at 300 k-points) on 4 vCPUs, summing to 19 s.", "r²SCAN single point with band energies (120 atoms, 1 k-point, bands at 1 k-point): 38 s on 16 vCPUs (Intel Xeon).", "The learned potential PET-MAD, first guess at the structure, which DFT may not use (4 atoms): 12 s on 4 vCPUs (Intel Xeon).", "The learned potential PET-MAD, relaxations of the shaken end members, with the choice of their supercell (120 atoms): 31 s on 4 vCPUs (Intel Xeon).", "HSE06 single point with band energies, 4 runs (4 atoms, bands at 1 k-point): from 3 s (144 k-points) to 13 s (30 k-points) on 16 vCPUs (AMD EPYC), summing to 34 s.", "icet and the learned potential PET-MAD, search for a special quasirandom structure, and its relaxation to start DFT from (120 atoms): 44 s on 4 vCPUs (Intel Xeon).", "r²SCAN+SOC single point with band energies, 2 runs (4 atoms, 30 k-points, bands at 1 k-point): 2 to 6 s each on 4 vCPUs (AMD EPYC).", "HSE06 single point with unfolded bands (120 atoms, 1 k-point, bands at 1 k-point): 5.6 min on 16 vCPUs (AMD EPYC).", "Together these used 4.2 vCPU-hours.", "Its runs, timed or not, include those on its pure end members."]}}